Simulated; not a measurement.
{"material": "amorphous Ga₀.₇Si₀.₃O₁.₆₅ on 4H-SiC", "family": "amorphous insulators on GaN and silicon carbide", "design": {"channel": "4H-SiC", "host": "Ga", "guest": "Si", "share": 0.3, "nitrogen": 0}, "what": "one cell of amorphous Ga₀.₇Si₀.₃O₁.₆₅", "formula": "Ga32O76Si14", "method": "Quenched from the melt with the learned potential PET-MAD, which also gave the vibrations, and relaxed with its cell in r²SCAN (our DFT code). The gap with vibrations is from one snapshot, so its difference from the gap at rest is noisy. A gap is at Γ. It passes over one filled level for every 20 anions, and up to as many empty ones that are spread over fewer than ten atoms. The optical permittivity is from r²SCAN in VASP.", "check_against_measurements": {"summary": "Barriers for holes were compared with 18 photoemission values from three groups, mostly of simple oxides on GaN. A change of insulator within one group's values was 0.63 eV off, against 1.03 eV for predicting no change, but among the metal oxides alone it was hardly better than predicting no change. Barriers for electrons failed the same check (1.6 eV off, no better than no change), and oxynitrides, the interface's own dipole and the other properties are unchecked.", "properties": {"barrier for holes": {"bar": "missed, with an error in a change of 0.63 eV, where 0.5 was allowed and predicting no change gives 1.03", "least_change_taken_as_resolved": "0.65 eV"}}, "failed": {"barrier for electrons": "an error in a change of 1.63 eV, against a bar of 0.50 and 1.60 for predicting no change"}}, "known_limit": "Against 12 measured cases on GaN and SiC, ten of this method's conduction edges were within about 0.8 eV, as often high as low. MgO's was about 3 eV too low, and that of an oxide of Al and Ti 1.5 eV too high. So a change in the barrier for electrons between insulators was no better than predicting none.", "caveats": ["By our own rule, a cell is partly crystallised if its cations' strongest Bragg peak is over half a perfect crystal's. Glassy ones have 0.15 to 0.4 of it, and some lie between.", "The hybrid's gaps of these glasses can miss those of real films by about 2 eV either way. Silica's is 9.9 eV against a measured 8.9 (Afanas'ev and Stesmans, 2000), and MgO's barriers on GaN are 2.3 eV for holes and 0.1 for electrons, against a measured 1.2 and 2.8 (Supardan and colleagues, 2019)."], "quench_ps": 14.7, "partly_crystallised": false, "density_g_cm3": 3.806, "optical_permittivity_zz": 2.835, "gap_ev": {"r2scan": 3.032, "hse06": 4.22, "dielectric_dependent_pbe0": 6.024, "dielectric_dependent_pbe0_with_vibrations": 5.632}, "cations": {"Ga": {"anions_around": 4.25, "median_bond_angstrom": 1.878}, "Si": {"anions_around": 4.0, "median_bond_angstrom": 1.628}}, "largest_force_left_ev_angstrom": 0.06, "structure_from_learned_potential": {"lattice_angstrom": [[12.047, 0.0, 0.0], [0.0, 12.047, 0.0], [0.0, 0.0, 12.047]], "sites_fractional": [["O", 0.1917, 0.8351, 0.4567], ["O", 0.9373, 0.3719, 0.9449], ["O", 0.3298, 0.6653, 0.5257], ["Si", 0.1636, 0.2105, 0.7519], ["Si", 0.2319, 0.8073, 0.0098], ["Ga", 0.0464, 0.9892, 0.0461], ["Ga", 0.8519, 0.6071, 0.1306], ["O", 0.2535, 0.3117, 0.7228], ["O", 0.4326, 0.998, 0.2061], ["O", 0.9705, 0.0423, 0.9285], ["Ga", 0.723, 0.0945, 0.0259], ["Ga", 0.5726, 0.0291, 0.1815], ["Si", 0.2054, 0.9635, 0.4144], ["Si", 0.8367, 0.7126, 0.3651], ["O", 0.0546, 0.4488, 0.3277], ["O", 0.4233, 0.1556, 0.642], ["Ga", 0.2385, 0.7749, 0.5883], ["O", 0.334, 0.1259, 0.9996], ["Ga", 0.2795, 0.4637, 0.7682], ["O", 0.219, 0.3321, 0.0815], ["O", 0.3325, 0.4676, 0.9111], ["Ga", 0.6903, 0.4951, 0.332], ["Ga", 0.47, 0.4661, 0.9911], ["O", 0.9053, 0.8414, 0.8777], ["Ga", 0.8932, 0.6991, 0.8636], ["Ga", 0.4644, 0.1866, 0.9803], ["Ga", 0.0658, 0.5772, 0.4106], ["Si", 0.5711, 0.1477, 0.3709], ["O", 0.5099, 0.3246, 0.044], ["O", 0.7297, 0.9834, 0.5291], ["O", 0.8383, 0.0861, 0.3624], ["O", 0.6018, 0.5491, 0.4493], ["Ga", 0.9094, 0.1546, 0.7037], ["O", 0.7563, 0.0031, 0.9155], ["O", 0.1194, 0.7149, 0.6514], ["O", 0.0534, 0.5205, 0.5673], ["O", 0.4716, 0.7854, 0.7748], ["Ga", 0.1163, 0.648, 0.1678], ["O", 0.211, 0.6763, 0.0447], ["O", 0.2288, 0.9608, 0.2808], ["O", 0.793, 0.3933, 0.3615], ["O", 0.5247, 0.8966, 0.595], ["Ga", 0.5983, 0.9112, 0.4634], ["Ga", 0.0002, 0.3705, 0.6034], ["Ga", 0.7205, 0.9778, 0.6868], ["Ga", 0.3672, 0.3052, 0.6141], ["O", 0.3796, 0.8026, 0.297], ["Si", 0.877, 0.9698, 0.8693], ["O", 0.6871, 0.8374, 0.7286], ["O", 0.7444, 0.2442, 0.0726], ["O", 0.9737, 0.6859, 0.1492], ["O", 0.2943, 0.8293, 0.8905], ["O", 0.5792, 0.5587, 0.9663], ["O", 0.5918, 0.013, 0.3531], ["Ga", 0.87, 0.3368, 0.0728], ["O", 0.1749, 0.6435, 0.3168], ["Ga", 0.6197, 0.3044, 0.1498], ["Ga", 0.032, 0.1498, 0.2095], ["Si", 0.0662, 0.6001, 0.6885], ["O", 0.6237, 0.0854, 0.7187], ["O", 0.7753, 0.6227, 0.2719], ["O", 0.445, 0.1698, 0.3942], ["O", 0.0999, 0.0463, 0.439], ["O", 0.3116, 0.8619, 0.0999], ["O", 0.1104, 0.861, 0.0158], ["Ga", 0.3107, 0.6964, 0.3716], ["O", 0.1191, 0.1154, 0.0911], ["O", 0.9608, 0.6778, 0.3918], ["O", 0.9508, 0.6248, 0.7525], ["O", 0.7866, 0.4671, 0.1026], ["O", 0.7233, 0.0005, 0.1554], ["O", 0.3839, 0.5173, 0.1105], ["Si", 0.7744, 0.1058, 0.478], ["O", 0.591, 0.7716, 0.4112], ["O", 0.7461, 0.4194, 0.8506], ["O", 0.9968, 0.2948, 0.4711], ["Ga", 0.4212, 0.5274, 0.5141], ["Ga", 0.9328, 0.3552, 0.34], ["O", 0.3855, 0.4662, 0.6598], ["O", 0.8136, 0.6382, 0.9758], ["Ga", 0.8342, 0.9731, 0.2606], ["O", 0.584, 0.6816, 0.6144], ["O", 0.6636, 0.1847, 0.4595], ["O", 0.8427, 0.2244, 0.8153], ["O", 0.9156, 0.4065, 0.7171], ["O", 0.4344, 0.3721, 0.4883], ["Ga", 0.2467, 0.4837, 0.0396], ["Ga", 0.1625, 0.3723, 0.2256], ["O", 0.9458, 0.2838, 0.1972], ["Si", 0.3737, 0.8761, 0.7941], ["Ga", 0.3145, 0.0386, 0.6234], ["Ga", 0.2094, 0.2023, 0.0045], ["Ga", 0.1161, 0.1955, 0.4503], ["O", 0.961, 0.0153, 0.1817], ["O", 0.87, 0.0054, 0.7344], ["O", 0.1303, 0.5, 0.1352], ["Si", 0.4997, 0.1132, 0.7515], ["Ga", 0.719, 0.5154, 0.9582], ["O", 0.1457, 0.5264, 0.7674], ["O", 0.2463, 0.257, 0.503], ["Ga", 0.4269, 0.4739, 0.2477], ["O", 0.4923, 0.2152, 0.8353], ["O", 0.8482, 0.164, 0.5697], ["O", 0.5965, 0.1851, 0.2422], ["O", 0.5708, 0.0931, 0.0374], ["O", 0.7707, 0.6836, 0.481], ["Ga", 0.3506, 0.2815, 0.3928], ["Si", 0.5675, 0.8, 0.6806], ["O", 0.3001, 0.885, 0.6778], ["O", 0.5797, 0.4279, 0.2412], ["O", 0.313, 0.3709, 0.2794], ["Si", 0.3401, 0.9061, 0.2223], ["O", 0.822, 0.8358, 0.3188], ["O", 0.1291, 0.2308, 0.2968], ["Si", 0.6366, 0.6738, 0.4895], ["Si", 0.863, 0.3562, 0.8309], ["O", 0.05, 0.2298, 0.6728], ["O", 0.2073, 0.0925, 0.7117], ["O", 0.4271, 0.0018, 0.7949], ["O", 0.4011, 0.5673, 0.3619], ["O", 0.1318, 0.2253, 0.8777], ["O", 0.312, 0.0131, 0.4787]]}, "structure_after_r2scan": {"lattice_angstrom": [[11.875, 0.239, 0.077], [0.239, 11.76, 0.35], [0.077, 0.35, 12.013]], "sites_fractional": [["O", 0.193, 0.831, 0.4601], ["O", 0.9346, 0.3746, 0.9389], ["O", 0.3423, 0.6593, 0.5191], ["Si", 0.1571, 0.1956, 0.7577], ["Si", 0.2345, 0.8222, 0.0042], ["Ga", 0.0361, 0.9984, 0.0583], ["Ga", 0.8473, 0.6232, 0.1159], ["O", 0.2524, 0.2943, 0.7342], ["O", 0.4377, 0.0026, 0.1925], ["O", 0.9137, 0.0476, 0.9737], ["Ga", 0.7414, 0.0943, 0.0161], ["Ga", 0.5806, 0.034, 0.178], ["Si", 0.2013, 0.9643, 0.4144], ["Si", 0.8245, 0.7081, 0.3629], ["O", 0.0475, 0.4596, 0.3228], ["O", 0.4256, 0.1442, 0.6381], ["Ga", 0.2561, 0.7683, 0.5906], ["O", 0.3371, 0.1357, 0.9918], ["Ga", 0.2675, 0.4517, 0.7635], ["O", 0.208, 0.3386, 0.0731], ["O", 0.3222, 0.4813, 0.9004], ["Ga", 0.6782, 0.4955, 0.3231], ["Ga", 0.461, 0.482, 0.9793], ["O", 0.9221, 0.8418, 0.8915], ["Ga", 0.8603, 0.7232, 0.8335], ["Ga", 0.4685, 0.1962, 0.9697], ["Ga", 0.062, 0.5854, 0.4046], ["Si", 0.5681, 0.1384, 0.3707], ["O", 0.5083, 0.3348, 0.0321], ["O", 0.7622, 0.9803, 0.5299], ["O", 0.8421, 0.1011, 0.3598], ["O", 0.5926, 0.5331, 0.4593], ["Ga", 0.8956, 0.1614, 0.7073], ["O", 0.7308, 0.9846, 0.9111], ["O", 0.1445, 0.7059, 0.6693], ["O", 0.0495, 0.5336, 0.5612], ["O", 0.5047, 0.772, 0.7894], ["Ga", 0.1049, 0.6606, 0.1633], ["O", 0.1989, 0.6914, 0.0391], ["O", 0.23, 0.9708, 0.281], ["O", 0.7851, 0.394, 0.3653], ["O", 0.5979, 0.8804, 0.6144], ["Ga", 0.6514, 0.8915, 0.4564], ["Ga", 0.9973, 0.3799, 0.6071], ["Ga", 0.7267, 0.9621, 0.6848], ["Ga", 0.3628, 0.2973, 0.6144], ["O", 0.3876, 0.8082, 0.2995], ["Si", 0.8625, 0.9648, 0.882], ["O", 0.7329, 0.7988, 0.7537], ["O", 0.7536, 0.2466, 0.0723], ["O", 0.9603, 0.7099, 0.1446], ["O", 0.3146, 0.8243, 0.8926], ["O", 0.5695, 0.5781, 0.9628], ["O", 0.5997, 0.0024, 0.3547], ["Ga", 0.8755, 0.3411, 0.0748], ["O", 0.1726, 0.6522, 0.309], ["Ga", 0.6194, 0.303, 0.1388], ["Ga", 0.0387, 0.1412, 0.2341], ["Si", 0.0612, 0.6031, 0.6861], ["O", 0.6366, 0.084, 0.7092], ["O", 0.7651, 0.6317, 0.2654], ["O", 0.4376, 0.1568, 0.3868], ["O", 0.0893, 0.0487, 0.4347], ["O", 0.3049, 0.8656, 0.1042], ["O", 0.1224, 0.9008, 0.9865], ["Ga", 0.3104, 0.6975, 0.3655], ["O", 0.1093, 0.1225, 0.1002], ["O", 0.9566, 0.6949, 0.376], ["O", 0.9415, 0.6445, 0.7349], ["O", 0.7895, 0.4773, 0.1022], ["O", 0.7339, 0.9987, 0.1543], ["O", 0.3704, 0.5266, 0.099], ["Si", 0.7793, 0.1141, 0.4793], ["O", 0.5859, 0.7577, 0.4364], ["O", 0.733, 0.4276, 0.8559], ["O", 0.9958, 0.3063, 0.4761], ["Ga", 0.4261, 0.5156, 0.5023], ["Ga", 0.9287, 0.3628, 0.3405], ["O", 0.3748, 0.4546, 0.6524], ["O", 0.8033, 0.6516, 0.9634], ["Ga", 0.8335, 0.9793, 0.2703], ["O", 0.6138, 0.6511, 0.6395], ["O", 0.6546, 0.1777, 0.4615], ["O", 0.8304, 0.2261, 0.8234], ["O", 0.8965, 0.4104, 0.7109], ["O", 0.4331, 0.3591, 0.4823], ["Ga", 0.2333, 0.4956, 0.0303], ["Ga", 0.1529, 0.3752, 0.2192], ["O", 0.953, 0.2884, 0.2037], ["Si", 0.4002, 0.865, 0.7965], ["Ga", 0.3159, 0.0332, 0.6246], ["Ga", 0.2034, 0.2037, 0.0062], ["Ga", 0.1122, 0.198, 0.461], ["O", 0.9743, 0.0009, 0.2077], ["O", 0.8714, 0.0068, 0.7457], ["O", 0.1137, 0.5109, 0.1269], ["Si", 0.5102, 0.1083, 0.747], ["Ga", 0.712, 0.5278, 0.9591], ["O", 0.1214, 0.4982, 0.7605], ["O", 0.243, 0.255, 0.5103], ["Ga", 0.4183, 0.4743, 0.2349], ["O", 0.4969, 0.2159, 0.8211], ["O", 0.8443, 0.1782, 0.569], ["O", 0.5978, 0.1852, 0.2427], ["O", 0.5844, 0.1121, 0.0368], ["O", 0.7741, 0.6515, 0.4803], ["Ga", 0.3437, 0.2764, 0.3908], ["Si", 0.6091, 0.7696, 0.7021], ["O", 0.3335, 0.8719, 0.6744], ["O", 0.5755, 0.4309, 0.2292], ["O", 0.3053, 0.3725, 0.2736], ["Si", 0.3431, 0.9138, 0.2196], ["O", 0.7864, 0.8447, 0.3485], ["O", 0.1356, 0.2321, 0.3051], ["Si", 0.6397, 0.6494, 0.5059], ["Si", 0.8518, 0.3612, 0.8324], ["O", 0.0445, 0.2288, 0.6771], ["O", 0.2034, 0.0763, 0.7145], ["O", 0.4478, 0.9922, 0.7993], ["O", 0.4003, 0.5643, 0.3493], ["O", 0.1164, 0.1967, 0.8828], ["O", 0.3029, 0.0131, 0.4815]]}, "run_times": ["r²SCAN and HSE06 on the channel's crystal in our DFT code (8 atoms): 8 s on 16 vCPUs (Intel Xeon).", "melt, quench and vibrations of the glass with PET-MAD, 6 runs (122 atoms): 1,129 to 1,487 s each on 4 vCPUs (Intel Xeon).", "r²SCAN relaxation of the glass in our DFT code, 6 runs (122 atoms): 143 to 1,063 s each on 16 vCPUs (AMD EPYC, Intel Xeon).", "levels of the glass in our DFT code, once with HSE06 and twice with dielectric-dependent PBE0, 6 runs (122 atoms): 358 to 1,308 s each on 16 vCPUs (AMD EPYC, Intel Xeon).", "melt and quench of the insulator on the channel with PET-MAD, 10 runs (294 atoms): 701 to 1,653 s each on 16 vCPUs (AMD EPYC, Intel Xeon).", "r²SCAN relaxation of the stack in our DFT code, 10 runs (390 atoms): 196 to 499 s each on 16 vCPUs (AMD EPYC, Intel Xeon)."]}